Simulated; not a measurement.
{"formula": "Sr2PtInO6", "space_group": "P2_1/c", "property": "relaxed structure and formation energy", "method": {"name": "r²SCAN", "program": "our DFT code", "known_error": "On oxides and halides in our tests, it missed measured formation enthalpies by 0.07 eV per atom and volumes by 1% on average. Its competing phases and elements may have used any of our builds. Put on one zero, their energies agreed within 0.13 meV per atom in nine of ten, but about one magnetic run in fifty ended in another state."}, "notes": ["A learned potential took the relaxation's first steps, and DFT finished it. No distortion of lower symmetry was looked for, except any that an order of spins or orbitals brings, so the crystal may be unstable against one.", "The values with spin–orbit coupling rest on a further run, with no atom moved and the spins started along c. All the others leave it out. In our tests on six compounds, our DFT code and VASP differed by 0.01 eV per atom on average in the coupling's effect on the formation energy.", "The hull is built from a list of measured and predicted phases of these elements, in the same method. Most of those were relaxed by a learned potential and then loosely by DFT, which in a few left the potential's cell as it was.", "In our tests the cohesive energies of 22 transition metals missed by 0.4 eV per atom on average, and a compound carries its elements' errors in proportion.", "The states at the Fermi level are averaged over about 0.1 eV.", "A label such as O1 counts that element's sites, in the structure's order.", "The formation energy is relative to fcc Sr (ferromagnetic in r²SCAN, unlike the real metal; the moments lower that metal by about 8 meV per Sr atom), fcc Pt, tetragonal In and O₂ molecules.", "Our list of phases has no other structure of this formula, so none was compared.", "Without a U, r²SCAN can turn an insulating oxide or halide with moments into a metal.", "The magnetic orders were compared without spin–orbit coupling, which is strong on Pt, and can change which is lowest.", "r²SCAN can give a metal moments that are too large, or that the real one lacks, and can choose the wrong order."], "caution": "Some of these results are doubtful; see the notes after them.", "values": {"formation_energy_eV_per_atom": -1.955, "energy_above_hull_meV_per_atom": 8, "cohesive_energy_eV_per_atom": 4.83, "band_gap_eV": 0.0, "states_at_fermi_level_per_eV_per_atom": 0.5, "unenhanced_sommerfeld_coefficient_mJ_per_K2_per_mol_of_atoms": 1.18, "density_g_per_cm3": 7.33, "volume_Å3_per_atom": 13.17, "magnetic_order": "ferromagnetic", "kind_of_order_is_decided_in_this_method": false, "net_moment_μB_per_formula_unit": 0.99, "formation_energy_with_spin_orbit_eV_per_atom": -1.977, "band_gap_with_spin_orbit_eV": 0.0, "states_at_fermi_level_with_spin_orbit_per_eV_per_atom": 0.55, "dimensions_of_bonding": 3, "is_polar": false, "nearest_neighbours_Å": {"Pt–O": 1.99, "In–O": 2.14, "Sr–O": 2.49}, "neighbours": {"Sr": "10 O (8 at 2.49 to 2.85 and 2 at 3.20 to 3.25 Å) [2 more O at 3.42 to 3.45 Å]", "Pt": "6 O at 1.99 Å [PtO₆ octahedron]", "In": "6 O (4 at 2.14 and 2 at 2.15 Å) [InO₆ octahedron]", "O1": "1 Pt at 1.99 Å, 1 In at 2.15 Å (Pt–O–In 155°) and 3 Sr (1 at 2.50, 1 at 2.75 and 1 at 2.81 Å)", "O2": "1 Pt at 1.99 Å, 1 In at 2.14 Å (Pt–O–In 156°) and 3 Sr (1 at 2.50, 1 at 2.73 and 1 at 2.85 Å)", "O3": "1 Pt at 1.99 Å, 1 In at 2.14 Å (Pt–O–In 155°) and 4 Sr (2 at 2.49 to 2.60 and 2 at 3.20 to 3.25 Å)"}, "shortest_distances_of_other_pairs_Å": {"Sr–Pt": 3.33, "Sr–In": 3.33, "Sr–Sr": 3.98}, "lowest_mixture_of_other_formulas": [{"formula": "Pt2In2O7", "space_group": "Fd-3m", "share_of_atoms": 0.367, "formation_energy_eV_per_atom": -1.295, "structure_is_from": "the Materials Project"}, {"formula": "Sr4PtO6", "space_group": "R-3c", "share_of_atoms": 0.367, "formation_energy_eV_per_atom": -2.488, "structure_is_from": "the Materials Project"}, {"formula": "SrO2", "space_group": "C2/c", "share_of_atoms": 0.15, "formation_energy_eV_per_atom": -2.097, "structure_is_from": "OQMD"}, {"formula": "SrIn2O4", "space_group": "Pnma", "share_of_atoms": 0.117, "formation_energy_eV_per_atom": -2.242, "structure_is_from": "the Materials Project"}], "energy_above_that_mixture_meV_per_atom": 8}, "structure": {"cell": {"a": 5.703, "b": 5.726, "c": 9.854, "beta": 125.09}, "sites": [["Sr", "4e", 0.2418, 0.037, 0.7493], ["Pt", "2a", 0, 0, 0], ["In", "2d", 0.5, 0, 0.5], ["O", "4e", 0.1603, 0.2208, 0.4603], ["O", "4e", 0.2384, 0.7036, 0.4604], ["O", "4e", 0.3151, 0.0164, 0.2402]], "relaxed_in": "r²SCAN", "before_relaxation": {"source": "a calculated one from the Alexandria database", "space_group": "P2_1/c", "cell": {"a": 5.761, "b": 5.824, "c": 9.959, "beta": 125.03}, "sites": [["Sr", "4e", 0.2398, 0.0432, 0.7491], ["Pt", "2a", 0, 0, 0], ["In", "2d", 0.5, 0, 0.5], ["O", "4e", 0.1521, 0.2172, 0.4565], ["O", "4e", 0.2394, 0.6999, 0.4571], ["O", "4e", 0.3222, 0.0215, 0.2401]]}}, "notes_on_the_results": {"notes": ["Through its 10 O, Sr shares faces with 2 Sr, 2 Pt and 2 In, edges with 4 Sr, 2 Pt and 2 In, and corners with 8 Sr. Through its 6 O, Pt shares faces with 4 Sr, edges with 4 Sr, and corners with 6 In. Through its 6 O, In shares faces with 4 Sr, edges with 4 Sr, and corners with 6 Pt.", "The SrO₂ in the mixture lies 9 meV per atom below a measured form, which is in space group I4/mmm (COD 1010114).", "The magnetic order is undecided, since the lowest states are too close to rank with confidence.", "Spin–orbit coupling takes its largest spin moment from 0.32 to 0.13 μB."]}, "run_times": {"relaxation_and_ground_state": ["The learned potential PET-MAD, first guess at the structure, which DFT may not use (20 atoms): 12 s on 4 vCPUs (AMD EPYC).", "Our DFT code, r²SCAN single point, 2 runs (20 atoms): 18 s (96 k-points, light settings) and 20 s (36 k-points, spin-polarised) on 4 vCPUs (AMD EPYC).", "Our DFT code, r²SCAN single point, 13 runs (spin-polarised): from 10 s (20 atoms, 100 k-points, light settings) to 65 s (40 atoms, 168 k-points) on 16 vCPUs (AMD EPYC), summing to 5.8 min.", "Our DFT code, r²SCAN relaxation, 5 runs (spin-polarised): from 29 s (20 atoms, 150 k-points, 4 steps) to 2.3 min (40 atoms, 168 k-points, 8 steps) on 16 vCPUs (AMD EPYC), summing to 7.8 min.", "Our DFT code, r²SCAN single point with band energies, 2 runs (20 atoms, 336 k-points, spin-polarised): 34 s (bands at 10 k-points) and 62 s (bands at 226 k-points) on 16 vCPUs (AMD EPYC).", "Our DFT code, r²SCAN single point with density of states (20 atoms, 80 k-points, 640-point k-mesh for the density of states, spin-polarised): 26 s on 16 vCPUs (AMD EPYC).", "Our DFT code, r²SCAN+SOC single point with density of states (20 atoms, 80 k-points, 640-point k-mesh for the density of states): 6.9 min on 16 vCPUs (AMD EPYC).", "Together these used 6.0 vCPU-hours."]}}